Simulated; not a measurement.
{"series": "Core levels of the products of the adsorption of MeCHO on Si(100)", "what_changes": "how the surface is ended", "about": "These values are gathered from the members' own records, and the series may have further members that aren't given here. A pair of members is compared in the methods that have both. The methods disagree on it if two put it in opposite orders, each by more than any stated margin, and it's otherwise too close to tell if one is within that margin. Signs are counted likewise. A percentage is null where the mean size is within the margin. Agreement between methods doesn't show that they're right.", "quantities": [{"quantity": "O 1s binding energy from the clean face's vacuum level, in eV", "methods_and_checks": ["Plane-wave PAW DFT in VASP 6.6.1, as the difference of total energies with and without a core hole, corrected on a surface for the hole's periodic images. Each functional takes the same structure, which r²SCAN+rVV10 in our DFT code relaxed, mostly from a learned potential's proposal. Each element's binding energies are tied to one measured line, so the functionals' agreement on their size shows little, and it's their changes between members that test them. The runs have a frozen core, and on our test molecules r²SCAN's 2p shifts of Al, Si, P and S were on average 6 to 7% larger than all-electron PySCF's, by up to 0.6 eV, and some metals' were off by as large a share or more. A small shift whose initial- and final-state parts nearly cancel can be off by a larger one. A member with unlike atoms of an element gives the sort that its note names. Unless the quantity names an element, that atom can be of another element from one member to the next, as the one that binds comes first. Outside metals each face has its own zero, its vacuum level, so a change of binding energy between faces includes that of their potentials, and spectra wouldn't show it as it stands. Members can differ in their site and coverage, and their own records have the known errors."], "members": [{"member": "Si(100)-(2×1), with one Cl on each dimer atom", "note": "1s of O in C2H4O, bonded to C, and to Si of the surface", "r²SCAN": 537.18, "HSE06": 537.18, "PBEsol": 537.22}, {"member": "Si(100)-(2×1), with one H on each dimer atom", "note": "1s of O in C2H5O, bonded to C, and to Si of the surface", "r²SCAN": 536.23, "HSE06": 536.17, "PBEsol": 536.29}, {"member": "Si(100)-(2×1), with one OH and one H on each dimer, and every OH on the same side of the row", "note": "1s of O in C2H4O, bonded to C, and to Si of the surface", "r²SCAN": 536.11, "HSE06": 536.08, "PBEsol": 536.18}], "agreement": {"margin": 0.1, "all methods": {"on_each_member's_sign": {"agree": 3, "disagree": 0}, "on_each_pair's_order": {"agree": 2, "disagree": 0, "too_close_to_tell": 1}}, "HSE06 against r²SCAN": {"on_each_member's_sign": {"agree": 3, "disagree": 0}, "on_each_pair's_order": {"agree": 2, "disagree": 0, "too_close_to_tell": 1}, "mean_difference": -0.03, "mean_absolute_difference_as_percent_of_the_mean_size": 0.0, "mean_absolute_difference_in_changes_between_members_as_percent_of_their_mean_size": 5.6}, "PBEsol against r²SCAN": {"on_each_member's_sign": {"agree": 3, "disagree": 0}, "on_each_pair's_order": {"agree": 3, "disagree": 0}, "mean_difference": 0.0567, "mean_absolute_difference_as_percent_of_the_mean_size": 0.0, "mean_absolute_difference_in_changes_between_members_as_percent_of_their_mean_size": 2.8}}}, {"quantity": "shift from free MeCHO's O bonded to C, in eV", "methods_and_checks": ["Plane-wave PAW DFT in VASP 6.6.1, as the difference of total energies with and without a core hole, corrected on a surface for the hole's periodic images. Each functional takes the same structure, which r²SCAN+rVV10 in our DFT code relaxed, mostly from a learned potential's proposal. Each element's binding energies are tied to one measured line, so the functionals' agreement on their size shows little, and it's their changes between members that test them. The runs have a frozen core, and on our test molecules r²SCAN's 2p shifts of Al, Si, P and S were on average 6 to 7% larger than all-electron PySCF's, by up to 0.6 eV, and some metals' were off by as large a share or more. A small shift whose initial- and final-state parts nearly cancel can be off by a larger one. A member with unlike atoms of an element gives the sort that its note names. Unless the quantity names an element, that atom can be of another element from one member to the next, as the one that binds comes first. Outside metals each face has its own zero, its vacuum level, so a change of binding energy between faces includes that of their potentials, and spectra wouldn't show it as it stands. Members can differ in their site and coverage, and their own records have the known errors."], "members": [{"member": "Si(100)-(2×1), with one Cl on each dimer atom", "note": "1s of O in C2H4O, bonded to C, and to Si of the surface; counted from free MeCHO's O bonded to C", "r²SCAN": -1.28, "HSE06": -1.28, "PBEsol": -1.35}, {"member": "Si(100)-(2×1), with one H on each dimer atom", "note": "1s of O in C2H5O, bonded to C, and to Si of the surface; counted from free MeCHO's O bonded to C", "r²SCAN": -2.22, "HSE06": -2.29, "PBEsol": -2.27}, {"member": "Si(100)-(2×1), with one OH and one H on each dimer, and every OH on the same side of the row", "note": "1s of O in C2H4O, bonded to C, and to Si of the surface; counted from free MeCHO's O bonded to C", "r²SCAN": -2.34, "HSE06": -2.38, "PBEsol": -2.38}], "agreement": {"margin": 0.1, "all methods": {"on_each_member's_sign": {"agree": 3, "disagree": 0}, "on_each_pair's_order": {"agree": 2, "disagree": 0, "too_close_to_tell": 1}}, "HSE06 against r²SCAN": {"on_each_member's_sign": {"agree": 3, "disagree": 0}, "on_each_pair's_order": {"agree": 2, "disagree": 0, "too_close_to_tell": 1}, "mean_difference": -0.0367, "mean_absolute_difference_as_percent_of_the_mean_size": 1.9, "mean_absolute_difference_in_changes_between_members_as_percent_of_their_mean_size": 6.6}, "PBEsol against r²SCAN": {"on_each_member's_sign": {"agree": 3, "disagree": 0}, "on_each_pair's_order": {"agree": 3, "disagree": 0}, "mean_difference": -0.0533, "mean_absolute_difference_as_percent_of_the_mean_size": 2.7, "mean_absolute_difference_in_changes_between_members_as_percent_of_their_mean_size": 2.8}}}, {"quantity": "C 1s binding energy from the clean face's vacuum level, in eV", "methods_and_checks": ["Plane-wave PAW DFT in VASP 6.6.1, as the difference of total energies with and without a core hole, corrected on a surface for the hole's periodic images. Each functional takes the same structure, which r²SCAN+rVV10 in our DFT code relaxed, mostly from a learned potential's proposal. Each element's binding energies are tied to one measured line, so the functionals' agreement on their size shows little, and it's their changes between members that test them. The runs have a frozen core, and on our test molecules r²SCAN's 2p shifts of Al, Si, P and S were on average 6 to 7% larger than all-electron PySCF's, by up to 0.6 eV, and some metals' were off by as large a share or more. A small shift whose initial- and final-state parts nearly cancel can be off by a larger one. A member with unlike atoms of an element gives the sort that its note names. Unless the quantity names an element, that atom can be of another element from one member to the next, as the one that binds comes first. Outside metals each face has its own zero, its vacuum level, so a change of binding energy between faces includes that of their potentials, and spectra wouldn't show it as it stands. Members can differ in their site and coverage, and their own records have the known errors."], "members": [{"member": "Si(100)-(2×1), with one Cl on each dimer atom", "note": "1s of C in C2H4O, bonded to H, O and C, and to Si of the surface", "r²SCAN": 290.93, "HSE06": 291.03, "PBEsol": 290.92}, {"member": "Si(100)-(2×1), with one H on each dimer atom", "note": "1s of C in C2H5O, bonded to 2 H, O and C", "r²SCAN": 290.89, "HSE06": 290.9, "PBEsol": 290.83}, {"member": "Si(100)-(2×1), with one OH and one H on each dimer, and every OH on the same side of the row", "note": "1s of C in C2H4O, bonded to H, O and C, and to Si of the surface", "r²SCAN": 290.21, "HSE06": 290.28, "PBEsol": 290.23}], "agreement": {"margin": 0.1, "all methods": {"on_each_member's_sign": {"agree": 3, "disagree": 0}, "on_each_pair's_order": {"agree": 2, "disagree": 0, "too_close_to_tell": 1}}, "HSE06 against r²SCAN": {"on_each_member's_sign": {"agree": 3, "disagree": 0}, "on_each_pair's_order": {"agree": 2, "disagree": 0, "too_close_to_tell": 1}, "mean_difference": 0.06, "mean_absolute_difference_as_percent_of_the_mean_size": 0.0, "mean_absolute_difference_in_changes_between_members_as_percent_of_their_mean_size": 12.5}, "PBEsol against r²SCAN": {"on_each_member's_sign": {"agree": 3, "disagree": 0}, "on_each_pair's_order": {"agree": 2, "disagree": 0, "too_close_to_tell": 1}, "mean_difference": -0.0167, "mean_absolute_difference_as_percent_of_the_mean_size": 0.0, "mean_absolute_difference_in_changes_between_members_as_percent_of_their_mean_size": 11.1}}}, {"quantity": "shift from free MeCHO's C bonded to H, O and C, in eV", "methods_and_checks": ["Plane-wave PAW DFT in VASP 6.6.1, as the difference of total energies with and without a core hole, corrected on a surface for the hole's periodic images. Each functional takes the same structure, which r²SCAN+rVV10 in our DFT code relaxed, mostly from a learned potential's proposal. Each element's binding energies are tied to one measured line, so the functionals' agreement on their size shows little, and it's their changes between members that test them. The runs have a frozen core, and on our test molecules r²SCAN's 2p shifts of Al, Si, P and S were on average 6 to 7% larger than all-electron PySCF's, by up to 0.6 eV, and some metals' were off by as large a share or more. A small shift whose initial- and final-state parts nearly cancel can be off by a larger one. A member with unlike atoms of an element gives the sort that its note names. Unless the quantity names an element, that atom can be of another element from one member to the next, as the one that binds comes first. Outside metals each face has its own zero, its vacuum level, so a change of binding energy between faces includes that of their potentials, and spectra wouldn't show it as it stands. Members can differ in their site and coverage, and their own records have the known errors."], "members": [{"member": "Si(100)-(2×1), with one Cl on each dimer atom", "note": "1s of C in C2H4O, bonded to H, O and C, and to Si of the surface; counted from free MeCHO's C bonded to H, O and C", "r²SCAN": -3.14, "HSE06": -3.13, "PBEsol": -3.1}, {"member": "Si(100)-(2×1), with one H on each dimer atom", "note": "1s of C in C2H5O, bonded to 2 H, O and C; counted from free MeCHO's C bonded to H, O and C", "r²SCAN": -3.17, "HSE06": -3.26, "PBEsol": -3.19}, {"member": "Si(100)-(2×1), with one OH and one H on each dimer, and every OH on the same side of the row", "note": "1s of C in C2H4O, bonded to H, O and C, and to Si of the surface; counted from free MeCHO's C bonded to H, O and C", "r²SCAN": -3.85, "HSE06": -3.88, "PBEsol": -3.79}], "agreement": {"margin": 0.1, "all methods": {"on_each_member's_sign": {"agree": 3, "disagree": 0}, "on_each_pair's_order": {"agree": 2, "disagree": 0, "too_close_to_tell": 1}}, "HSE06 against r²SCAN": {"on_each_member's_sign": {"agree": 3, "disagree": 0}, "on_each_pair's_order": {"agree": 2, "disagree": 0, "too_close_to_tell": 1}, "mean_difference": -0.0367, "mean_absolute_difference_as_percent_of_the_mean_size": 1.3, "mean_absolute_difference_in_changes_between_members_as_percent_of_their_mean_size": 14.1}, "PBEsol against r²SCAN": {"on_each_member's_sign": {"agree": 3, "disagree": 0}, "on_each_pair's_order": {"agree": 2, "disagree": 0, "too_close_to_tell": 1}, "mean_difference": 0.0267, "mean_absolute_difference_as_percent_of_the_mean_size": 1.2, "mean_absolute_difference_in_changes_between_members_as_percent_of_their_mean_size": 11.3}}}, {"quantity": "shift from free MeCHO's C bonded to 3 H and C, in eV", "methods_and_checks": ["Plane-wave PAW DFT in VASP 6.6.1, as the difference of total energies with and without a core hole, corrected on a surface for the hole's periodic images. Each functional takes the same structure, which r²SCAN+rVV10 in our DFT code relaxed, mostly from a learned potential's proposal. Each element's binding energies are tied to one measured line, so the functionals' agreement on their size shows little, and it's their changes between members that test them. The runs have a frozen core, and on our test molecules r²SCAN's 2p shifts of Al, Si, P and S were on average 6 to 7% larger than all-electron PySCF's, by up to 0.6 eV, and some metals' were off by as large a share or more. A small shift whose initial- and final-state parts nearly cancel can be off by a larger one. A member with unlike atoms of an element gives the sort that its note names. Unless the quantity names an element, that atom can be of another element from one member to the next, as the one that binds comes first. Outside metals each face has its own zero, its vacuum level, so a change of binding energy between faces includes that of their potentials, and spectra wouldn't show it as it stands. Members can differ in their site and coverage, and their own records have the known errors."], "members": [{"member": "Si(100)-(2×1), with one Cl on each dimer atom", "note": "1s of C in C2H4O, bonded to 3 H and C; counted from free MeCHO's C bonded to 3 H and C", "r²SCAN": -1.58, "HSE06": -1.58, "PBEsol": -1.63}, {"member": "Si(100)-(2×1), with one H on each dimer atom", "note": "1s of C in C2H5O, bonded to 3 H and C; counted from free MeCHO's C bonded to 3 H and C", "r²SCAN": -1.81, "HSE06": -1.85, "PBEsol": -1.83}, {"member": "Si(100)-(2×1), with one OH and one H on each dimer, and every OH on the same side of the row", "note": "1s of C in C2H4O, bonded to 3 H and C; counted from free MeCHO's C bonded to 3 H and C", "r²SCAN": -2.12, "HSE06": -2.12, "PBEsol": -2.14}], "agreement": {"margin": 0.1, "all methods": {"on_each_member's_sign": {"agree": 3, "disagree": 0}, "on_each_pair's_order": {"agree": 3, "disagree": 0}}, "HSE06 against r²SCAN": {"on_each_member's_sign": {"agree": 3, "disagree": 0}, "on_each_pair's_order": {"agree": 3, "disagree": 0}, "mean_difference": -0.0133, "mean_absolute_difference_as_percent_of_the_mean_size": 0.7, "mean_absolute_difference_in_changes_between_members_as_percent_of_their_mean_size": 7.4}, "PBEsol against r²SCAN": {"on_each_member's_sign": {"agree": 3, "disagree": 0}, "on_each_pair's_order": {"agree": 3, "disagree": 0}, "mean_difference": -0.03, "mean_absolute_difference_as_percent_of_the_mean_size": 1.6, "mean_absolute_difference_in_changes_between_members_as_percent_of_their_mean_size": 5.6}}}, {"quantity": "shift from the substrate's own line, of a surface atom that the species has changed, in eV", "methods_and_checks": ["Plane-wave PAW DFT in VASP 6.6.1, as the difference of total energies with and without a core hole, corrected on a surface for the hole's periodic images. Each functional takes the same structure, which r²SCAN+rVV10 in our DFT code relaxed, mostly from a learned potential's proposal. Each element's binding energies are tied to one measured line, so the functionals' agreement on their size shows little, and it's their changes between members that test them. The runs have a frozen core, and on our test molecules r²SCAN's 2p shifts of Al, Si, P and S were on average 6 to 7% larger than all-electron PySCF's, by up to 0.6 eV, and some metals' were off by as large a share or more. A small shift whose initial- and final-state parts nearly cancel can be off by a larger one. A member with unlike atoms of an element gives the sort that its note names. Unless the quantity names an element, that atom can be of another element from one member to the next, as the one that binds comes first. Outside metals each face has its own zero, its vacuum level, so a change of binding energy between faces includes that of their potentials, and spectra wouldn't show it as it stands. Members can differ in their site and coverage, and their own records have the known errors."], "members": [{"member": "Si(100)-(2×1), with one Cl on each dimer atom", "note": "2p3/2 of surface Si bonded to Cl and 2 Si, and to O of the species", "r²SCAN": 1.49, "HSE06": 1.48, "PBEsol": 1.32}, {"member": "Si(100)-(2×1), with one H on each dimer atom", "note": "2p3/2 of surface Si bonded to 3 Si, and to O of the species", "r²SCAN": 0.81, "HSE06": 0.81, "PBEsol": 0.72}, {"member": "Si(100)-(2×1), with one OH and one H on each dimer, and every OH on the same side of the row", "note": "2p3/2 of surface Si bonded to O and 2 Si, and to O of the species", "r²SCAN": 1.64, "HSE06": 1.62, "PBEsol": 1.46}], "agreement": {"margin": 0.1, "all methods": {"on_each_member's_sign": {"agree": 3, "disagree": 0}, "on_each_pair's_order": {"agree": 3, "disagree": 0}}, "HSE06 against r²SCAN": {"on_each_member's_sign": {"agree": 3, "disagree": 0}, "on_each_pair's_order": {"agree": 3, "disagree": 0}, "mean_difference": -0.01, "mean_absolute_difference_as_percent_of_the_mean_size": 0.8, "mean_absolute_difference_in_changes_between_members_as_percent_of_their_mean_size": 2.4}, "PBEsol against r²SCAN": {"on_each_member's_sign": {"agree": 3, "disagree": 0}, "on_each_pair's_order": {"agree": 3, "disagree": 0}, "mean_difference": -0.147, "mean_absolute_difference_as_percent_of_the_mean_size": 11.2, "mean_absolute_difference_in_changes_between_members_as_percent_of_their_mean_size": 10.8}}}]}